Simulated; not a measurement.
{"material": "amorphous Zr₅₂Cu₄₈", "family": "amorphous metals", "design": {"base": "Cu", "second": "Zr", "second_percent": 52, "third": null, "third_percent": 0, "fourth": null, "fourth_percent": 0}, "nominal_atomic_percent": {"Cu": 48.0, "Zr": 52.0}, "method": "The learned potential PET-MAD-S 1.6 cooled 6 melts of about 100 atoms (starting temperature 1500 to 1800 K) at 12 to 14 K/ps, with its pressure corrected to DFT's, to 45% of their starting temperature, and then to 300 K in a few ps. r²SCAN then relaxed each glass's atoms and volume at 0 K. So fast a quench leaves more disorder than a real glass has, and the composition may really crystallise or unmix. VASP then calculated the cells in r²SCAN at one k-point, without spin. A cell counts as relaxed if no force is over 0.15 eV/Å. A learned potential proposes how the ions follow a strain, and directions in which it slides are pinned. That can leave one cell's modulus a fifth too high. The moduli are Voigt's averages, an upper bound. Neighbours are counted within the mean of their solid-angle shells, and their means are over the atoms. The mean bond length averages each kind of bond's median. In the list of neighbours alone, the pairs of Zr with any metal are instead counted up to the first minimum in each pair's radial distribution function, pooled over our metallic glasses: 3.82 Å for Cu–Zr and 4.18 Å for Zr–Zr. Those minima are broad, and cutoffs that were 0.1 Å shorter would lower the count around Zr by 2%. The longest of those pairs needn't touch. The solid-angle shells leave out a large atom's furthest neighbours, so the mean coordination number is under this list's average of 13.3, and the mean bond length is shorter than it would be over this list's pairs. Counts up to those minima weren't in the check against measurements. The formation energy is from the elements' crystals and molecules, whose runs had their own cutoff and k-meshes, with no correction.", "check_against_measurements": {"summary": "Against measurements on amorphous metals, this method's mean error, and its root-mean-square error in a change, were: density 3% high and 9% (31 cases); Young's modulus 9% low and 17% (58 cases, and 2 with no value). Over amorphous materials of all sorts, they were 1% high and 2% for 50 bond lengths, and 1% high and 13% for 53 coordination numbers. No formation energy or thermal conductivity was compared. Magnetisations were compared almost only for alloys rich in Fe, Co and Ni. The spins start parallel, so a dilute alloy can keep a moment here and really be no ferromagnet, as Co₄₅Y₅₅ did, with 0.12 T.", "properties": {"density": {"bar": "missed, with an error in a change of 9%, against a bar of 5.5% and 80% for predicting no change", "least_change_taken_as_resolved": "10%"}, "Young's modulus": {"bar": "missed, with an error in a change of 17% (20% among films), against a bar of 11% and 81% for predicting no change", "least_change_taken_as_resolved": "22%"}}}, "density_g_per_cm3": {"mean": 7.345, "standard_error": 0.008, "cells": 6}, "youngs_modulus_gpa": null, "mean_coordination": {"mean": 12.09, "standard_error": 0.02, "cells": 6}, "mean_bond_length_angstrom": {"mean": 2.916, "standard_error": 0.005, "cells": 6}, "formation_energy_ev_per_atom": {"mean": -0.046, "standard_error": 0.002, "cells": 6}, "reuss_lower_bound_on_youngs_modulus_gpa": null, "neighbours": {"Cu": {"Cu": {"number": 3.875, "median_distance_angstrom": 2.593}, "Zr": {"number": 7.191, "median_distance_angstrom": 2.84}}, "Zr": {"Cu": {"number": 6.638, "median_distance_angstrom": 2.84}, "Zr": {"number": 8.66, "median_distance_angstrom": 3.3}}}, "notes_on_the_results": {"why_null": "Values of youngs_modulus_gpa and reuss_lower_bound_on_youngs_modulus_gpa that aren't known to be sound are left out."}, "run_times": ["melt and quench on the learned potential PET-MAD-S 1.6 (with VASP's single points, to correct its pressure), 6 runs (100 atoms): 6,548 to 6,718 s each on 4 vCPUs (AMD EPYC).", "r²SCAN relaxation in VASP, 6 runs (100 atoms): 2,786 to 6,755 s each on 16 vCPUs (AMD EPYC, Intel Xeon).", "r²SCAN elastic constants in VASP, 6 runs (100 atoms): 2,345 to 3,527 s each on 16 vCPUs (AMD EPYC, Intel Xeon)."]}